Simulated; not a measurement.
{"formula": "Ti4NbIn3", "space_group": "I4/mmm", "property": "optical response and colour of a metal", "method": {"name": "r²SCAN", "program": "dft", "known_error": "In our tests on 21 metals, its reflectance near 633 nm missed the measured one by 4 percentage points in the median, but by 19 to 28 in copper, TiN and AuAl₂, and in an earlier test by 38 in VN."}, "notes": ["The spectrum is that of independent particles, without local fields or spin–orbit coupling. The free electrons' damping isn't calculated, but taken as 0.1 eV. The transitions between bands are smeared by 0.1 eV, and their lifetimes, which would smooth peaks and dips, are left out.", "A reflectance is a flat surface's at normal incidence, and the colour is that of its mirror reflection in daylight. They and ε are means over polarisations. The film is free-standing and has that mean ε, and the sunlight is AM1.5G. The sphere is far smaller than the wavelength, and a value for a range is a mean over photon energy.", "The lowest plasmon is taken as the first energy at which ε₁ rises through zero with an ε₂ under 2, or under 5 if that zero is sharp. The strongest peak of energy loss can lie far higher. Over 8 eV ε₁ often grazes zero, so the plasmon can be many eV wide, and another zero could have counted. Its energy hasn't been tested against measurement."], "structure": {"cell": {"a": 4.612, "c": 13.873}, "sites": [["Ti", "8g", 0, 0.5, 0.1194], ["Nb", "2a", 0, 0, 0], ["In", "2b", 0, 0, 0.5], ["In", "4e", 0, 0, 0.2437]], "relaxed_in": "r²SCAN", "starting_structure": "a calculated one from the Alexandria database"}, "values": {"unscreened_plasma_energy_of_free_electrons_eV": 1.98, "least_unscreened_plasma_energy_over_polarisations_eV": 1.57, "polarisation_of_plasmon_and_onset": "across c", "lowest_plasmon_eV": 14.63, "interband_onset_eV": null, "reflectance_percent": {"450 nm": 49, "550 nm": 57, "633 nm": 57, "650 nm": 57}, "permittivity_at_633_nm": {"ε1": 3.2, "ε2": 27}, "interband_ε2": {"0.5 eV": 52, "0.75 eV": 37, "1 eV": 36, "1.25 eV": 36, "1.5 eV": 34, "2 eV": 27, "3 eV": 15, "5 eV": 11}, "colour_CIELAB": {"L*": 80, "a*": -2, "b*": 6, "C*": 6}, "sunlight_absorbed_by_an_opaque_piece_percent": 43, "daylight_through_a_10_nm_film_percent": 19, "width_of_hyperbolic_range_eV": 0.0, "absorption_of_a_small_sphere_in_water_um2_per_um3": {"400 to 700 nm": 14, "700 to 1350 nm": 3.7}, "mean_interband_ε2_from_800_to_2500_nm": 37}, "ground_state": {"method": "r²SCAN", "program": "dft", "energy_above_hull_meV_per_atom": 6, "magnetic_order": "none"}, "notes_on_the_results": {"notes": ["The free electrons' plasma energy is 1.98 eV (2.2 across c and 1.6 along c). The plasmon is given for light polarised across c, where the crystal conducts best. That polarisation's ε₁ first rises through zero at 0.23 eV, but with an ε₂ of 81 that is too damped to count as a plasmon. The lowest zero that is sharp, or has little loss, is the plasmon at 14.63 eV.", "For light polarised across c, the ε₂ of the transitions between bands is already over 1 at 0.3 eV, the lowest energy that is looked at, so no onset is given. A clear window, in which it stays under 1 just above the plasmon, is looked for only where the plasmon lies under 5 eV.", "At 633 nm, by axis, ε is −0.58 + 26i across c and 11 + 29i along c. Depending on the polarisation, it reflects 58% across c and 56% along c, a contrast of 2 points.", "The absorption of a small sphere of it in water has no strong, clear peak between 0.5 and 5 eV, but rises to 48 μm² per μm³ by 5 eV. The sphere's plasmon needs ε₁ near −3.5 and a small ε₂.", "From 4.27 eV to 4.93 eV, ε₁ is negative for one polarisation and positive for another, and that is the widest of several such stretches. But to count as hyperbolic it has to be larger in size than ε₂ in both, and no such range is 0.05 eV wide. Within that stretch it comes nearest at 4.56 eV, where ε is 1.5 + 10i across c and −4.2 + 13i along c."]}, "run_times": {"this_property": ["r²SCAN single point with independent-particle optics (8 atoms, 400 k-points, 69 empty bands, k·p interpolation between the k-points): 26 min on 4 vCPUs (AMD EPYC)."]}}